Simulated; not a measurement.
{"formula": "BaSrSn", "space_group": "Pnma", "property": "Seebeck coefficient against doping and temperature", "of": {"carriers": "electrons"}, "method": {"name": "Boltzmann equation at a constant relaxation time, on r²SCAN's bands with spin–orbit coupling", "program": "The DFT code and BoltzTraP2 26.3.1", "known_error": "In our tests on 18 doped crystals with gaps under 1 eV in r²SCAN, it missed 76 measured coefficients by 24 μV/K in the median, and nine in ten by under 100. Our checks add no k-points between the lines that a note describes, so a value can occasionally be off by several times what they show, above all where many bands cross near an edge, as in a supercell."}, "notes": ["The undoped values hang on the gap, and the coefficient above all on the assumption that electrons and holes have the same relaxation time. At 300 K they hold only for a perfect crystal, since a real one's defects can outnumber so few carriers.", "Each mass is that of one parabolic band with as many electrons and the same conductivity or Seebeck coefficient. Those are of the electrons alone, and count the undoped crystal's own among them.", "The values without an axis are for grains of all orientations side by side.", "While one sign of carrier conducts, the coefficient depends on how the relaxation time changes with energy, and not on its length. The second set of values has scattering in proportion to the density of states, which in doped crystals missed measurements by more, nearly always falling short, and sometimes had the wrong sign.", "Doping only moves the Fermi level in the static crystal's bands, which is crude at 10²¹ per cm³. Phonon drag and polarons are left out, and whether the crystal can be so doped or so heated isn't calculated."], "caution": "Some of these results are doubtful; see the notes after them.", "structure": {"cell": {"a": 8.239, "b": 5.645, "c": 10.618}, "sites": [["Ba", "4c", 0.1676, 0.25, 0.0782], ["Sr", "4c", 0.0168, 0.25, 0.6801], ["Sn", "4c", 0.2336, 0.25, 0.3985]], "relaxed_in": "r²SCAN", "starting_structure": "a calculated one from the Open Quantum Materials Database"}, "values": {"net_doping_per_cm3": [1e+18, 1e+19, 1e+20, 1e+21], "seebeck_coefficient_microvolt_per_K": {"300 K": [-411, -226, -96, -36], "600 K": [-150, -310, -174, -71], "900 K": [-92, -164, -226, -102]}, "seebeck_coefficient_with_scattering_by_density_of_states_microvolt_per_K": {"300 K": [-343, -156, -29, 20], "600 K": [-181, -228, -80, 14], "900 K": [-83, -125, -123, -3]}, "seebeck_coefficient_by_axis_microvolt_per_K": {"a": {"300 K": [-405, -220, -92, -40], "600 K": [-22, -283, -174, -78], "900 K": [2, -81, -222, -108]}, "b": {"300 K": [-418, -234, -102, -39], "600 K": [-243, -324, -171, -66], "900 K": [-161, -216, -223, -97]}, "c": {"300 K": [-413, -227, -97, -30], "600 K": [-268, -326, -177, -67], "900 K": [-179, -232, -232, -101]}}, "conductivity_over_relaxation_time_1e18_per_ohm_m_s": {"300 K": [0.085, 0.83, 7.1, 37], "600 K": [0.29, 0.73, 6.0, 34], "900 K": [1.3, 1.4, 4.9, 30]}, "conductivity_over_relaxation_time_by_axis_1e18_per_ohm_m_s": {"a": {"300 K": [0.097, 0.94, 7.5, 42], "600 K": [0.39, 0.82, 6.3, 38], "900 K": [1.8, 1.8, 5.3, 34]}, "b": {"300 K": [0.067, 0.66, 6.4, 28], "600 K": [0.21, 0.61, 5.2, 26], "900 K": [0.92, 1.1, 4.1, 23]}, "c": {"300 K": [0.091, 0.88, 7.6, 42], "600 K": [0.26, 0.78, 6.5, 38], "900 K": [1.2, 1.4, 5.3, 33]}}, "undoped_seebeck_coefficient_microvolt_per_K": {"300 K": -86, "600 K": -75, "900 K": -82}, "undoped_seebeck_coefficient_with_scattering_by_density_of_states_microvolt_per_K": {"300 K": -323, "600 K": -135, "900 K": -77}, "undoped_seebeck_coefficient_by_axis_microvolt_per_K": {"a": {"300 K": 125, "600 K": 59, "900 K": 12}, "b": {"300 K": -220, "600 K": -183, "900 K": -153}, "c": {"300 K": -373, "600 K": -214, "900 K": -172}}, "undoped_conductivity_over_relaxation_time_1e18_per_ohm_m_s": {"300 K": 0.0048, "600 K": 0.27, "900 K": 1.3}, "undoped_conductivity_over_relaxation_time_by_axis_1e18_per_ohm_m_s": {"a": {"300 K": 0.0074, "600 K": 0.39, "900 K": 1.8}, "b": {"300 K": 0.0033, "600 K": 0.19, "900 K": 0.91}, "c": {"300 K": 0.0038, "600 K": 0.23, "900 K": 1.1}}, "undoped_carriers_of_each_sign_per_cm3": {"300 K": 3.3e+16, "600 K": 2.3e+18, "900 K": 1.5e+19}, "fermi_level_above_the_conduction_band_bottom_eV": {"300 K": [-0.06, 0.01, 0.12, 0.33], "600 K": [-0.13, -0.06, 0.08, 0.31], "900 K": [-0.14, -0.11, 0.02, 0.28]}, "conductivity_mass_in_electron_masses": {"300 K": [0.33, 0.34, 0.39, 0.76], "600 K": [0.41, 0.42, 0.47, 0.83], "900 K": [0.54, 0.55, 0.59, 0.93]}, "seebeck_mass_in_electron_masses": {"300 K": [0.53, 0.56, 0.74, 1.2], "600 K": [0.71, 0.72, 0.82, 1.2], "900 K": [0.89, 0.9, 0.95, 1.2]}, "highest_power_factor_over_relaxation_time_1e10_W_per_m_K2_s": {"300 K": 6.6, "600 K": 20, "900 K": 34}, "doping_at_that_power_factor_per_cm3": {"300 K": 1e+20, "600 K": 3e+20, "900 K": 5e+20}, "seebeck_coefficient_at_that_power_factor_microvolt_per_K": {"300 K": -98, "600 K": -123, "900 K": -140}, "with_a_coefficient_of_at_least_100_microvolt_per_K": {"highest_power_factor_over_relaxation_time_1e10_W_per_m_K2_s": {"300 K": 6.6}, "doping_at_that_power_factor_per_cm3": {"300 K": 9e+19}, "seebeck_coefficient_at_that_power_factor_microvolt_per_K": {"300 K": -101}}, "gap_of_these_bands_eV": 0.31}, "ground_state": {"method": "r²SCAN", "program": "dft", "energy_above_hull_meV_per_atom": 73, "magnetic_order": "none"}, "notes_on_the_results": {"notes": ["The undoped crystal's own electrons and holes change the coefficient by 10 μV/K or more up to 10¹⁹ per cm³ at 600 K and up to 10²⁰ at 900 K, and the second set's often at heavier doping and lower temperature too. Those values hang on the gap, and on giving electrons and holes the same relaxation time. r²SCAN usually makes a gap too narrow. HSE06 gives these bands a gap of 0.33 eV.", "The bands have a gap of 0.31 eV, against a gap of 0.32 eV without spin–orbit coupling.", "Within 0.3 eV of their bottom, the conduction bands have minima at a point near k = (0, 0.37, 0) (2 valleys) and at a point near k = (0.12, 0, 0) (2 valleys, 0.09 eV higher). Here k is in the reciprocal axes of the conventional cell. Valleys with a barrier of under 15 meV between them count as one. Where two bands cross, the interpolation can make the crossing look like a valley.", "The sums count the calculated bands' states within 1.2 eV of the band edges, with BoltzTraP2's limit on the Fermi function's argument (fd._FD_XMAX) set to 60. For the second set, our script finds the mean squared velocity at each energy in bins of 0.005 meV, on up to eight randomly shifted k-meshes.", "BoltzTraP2 interpolated the bands from 558 k-points that symmetry leaves distinct, and misses further points near the edges by about 2 meV. The crystal's lattice planes lie up to 10.6 Å apart, so each k-point near a band edge was put on a line of 12 across the zone, at right angles to those planes. As a check, the sums were repeated with lines of half as many, and with a Fourier series that is smoother from one line to the next, each time with other random shifts. That changes the given tables of Seebeck coefficients and conductivities by 3% or less, with a coefficient's size taken as at least 86 μV/K and at most 500.", "The highest power factor is sought among the dopings of 10¹⁷ to 10²¹ per cm³ that give the coefficient the carriers' own sign, and leave the Fermi level within 0.5 eV of the gap. At 300 K its coefficient is under 100 μV/K in size, so the carriers' own conduction of heat would leave a poor thermoelectric.", "The remaining notes are on the crystal's structure and ground state.", "The crystal lies 73 meV per atom above another structure of this formula, one built by analogy with a form of BaCaSn, in space group Pnma too but with its atoms arranged differently.", "In r²SCAN, a gap as narrow as this crystal's is often half the real one, or less."]}, "run_times": {"this_property": ["r²SCAN+SOC single point with band energies, 4 runs (12 atoms, 54 k-points): from 20 s (bands at 24 k-points) to 68 s (bands at 110 k-points) on 16 vCPUs (AMD EPYC), summing to 2.6 min.", "r²SCAN+SOC single point with band energies, 2 runs (12 atoms, 54 k-points): 2.3 min (bands at 175 k-points) and 3.2 min (bands at 174 k-points) on 16 vCPUs (Intel Xeon).", "BoltzTraP2, band interpolation and Boltzmann transport, 3 runs (12 atoms, 16 bands): from 19 s to 27 s (both of those: 558 irreducible k-points) on 4 vCPUs (AMD EPYC), summing to 72 s.", "BoltzTraP2, band interpolation and search for valleys (12 atoms, 16 bands, 215 irreducible k-points): 4 s on 4 vCPUs (Intel Xeon).", "Together these used 2.2 vCPU-hours."]}}